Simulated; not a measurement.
{"material": "amorphous Si₀.₉Dy₀.₁O₁.₉₅ on monolayer WS₂", "family": "amorphous insulators on monolayer channels", "design": {"channel": "WS2", "host": "Si", "guest": "Dy", "share": 0.1, "nitrogen": 0}, "what": "one periodic stack of amorphous Si₀.₉Dy₀.₁O₁.₉₅ and monolayer WS₂, with two interfaces", "formula": "Dy4W12H8O86S24Si38", "method": "A stack is periodic, with one perfect trigonal prismatic sheet of 12 formula units between the two faces of a film of the insulator. The film was melted and quenched alone by the learned potential PET-MAD, with every mass set to 25 u, and four hydrogens on each face, which extra anions balance (two H₂O in an oxide). Restraints kept it within 21 Å, the anions apart, and each hydrogen on an anion near its face. That potential, with D3's dispersion, laid the sheet on the film and set the stack's height. Then r²SCAN+rVV10 relaxed its atoms for up to about eight steps at Γ, and r²SCAN at one other k-point lined up the sheet and the film's middle by the potentials at their atoms. The insulator's edges are medians over 6 cells of the glass alone, which PET-MAD quenched and r²SCAN relaxed. They are from PBE0 with 1/ε∞ of exact exchange, in one snapshot of PET-MAD's zero-point and 300 K vibrations. The sheet is cut from the 2H crystal, as r²SCAN+rVV10 relaxes that. Its edges are the free sheet's in HSE06, each moved as spin–orbit coupling moves r²SCAN's. The code is our DFT code, but for the crystal, the spin–orbit shifts and the glass's ε∞, which are VASP's.", "check_against_measurements": {"summary": "This method failed its check, against 20 barriers for holes by photoemission on MoS₂ and WS₂ of one or more layers. A change of insulator was 1.31 eV off (root mean square), where 0.5 was allowed and predicting no change gives 1.28. The values were 1.0 eV off, and the worst, one each of TiO₂ and ZnO, 2.5 eV. Three changes of channel on silica were 0.95 eV off, against 0.57. Six conduction edges by internal photoemission were from 0.4 eV too low to 1.4 eV too high. These figures are from before hydrogen was tethered to the anions in the melt. The channel's gap, which the barrier for electrons subtracts, is unchecked, as are the density, the permittivity and the bonds.", "properties": {}}, "known_limit": "Where our DFT code holds a lanthanide's 4f shell in the core, it uses pslibrary's PAW files with an added f projector. That projector was set by agreement with VASP, so a repeat in VASP isn't wholly independent.", "caveats": ["The barriers rest on the dipoles of the film's faces, which the potential and the assumed amount of hydrogen set, and the standard errors leave that out. The potential feels no long-range field, and nothing keeps a film unpolarised. So a stack's barriers are for the film's middle, between faces whose own can differ by 2 eV. An insulator that is grown on a sheet may meet it quite differently, and its screening of the sheet's gap isn't included.", "A stack has a gap if r²SCAN gives it over 0.3 eV at its one k-point. The others are averaged in, and the mean is unsound if they are the majority.", "The learned potential treated Dy as Y. DFT has Dy with its 4f shell in the core, so the edges leave out any 4f levels.", "By our own rule, a cell is partly crystallised if its cations' strongest Bragg peak is over half a perfect crystal's. Glassy ones have 0.15 to 0.4 of it, and some lie between.", "The hybrid's gaps of these glasses can miss those of real films by about 2 eV either way. Silica's is 9.9 eV against a measured 8.9 (Afanas'ev and Stesmans, 2000).", "The quick quench leaves defects in some films, such as molecules of water, or silicon with under four anions."], "against_photoemission": "This very pair wasn't compared. In the check's SiO₂ on monolayer WS₂, the barrier for holes is 0.97 eV above one group's measured value. In the check's SiO₂ on multilayer WS₂, the insulator's conduction edge over the channel's valence edge is 0.59 eV above one group's measured value, and the barrier for holes is 0.85 eV above one group's measured value. This design may miss by another amount.", "this_stack": {"electron_barrier_ev": 3.433, "hole_barrier_ev": 3.344, "r2scan_gap_at_one_k_point_ev": 2.453}, "mean_of_all_stacks": {"electron_barrier_ev": 2.61, "hole_barrier_ev": 4.168, "percent_with_a_gap": 100.0}, "partly_crystallised": false, "strongest_bragg_peak_of_the_cations": 0.284, "closest_pair_across_without_hydrogen": {"atoms": "S–O", "angstrom": 2.85}, "hydrogens_on_no_anion": 0, "oxygens_with_two_or_more_hydrogens": 0, "silicons_with_under_four_anions": 1, "quench_ps": 13.8, "structure_from_learned_potential": {"lattice_angstrom": [[10.97, 0.0, 0.0], [-5.485, 9.5, 0.0], [0.0, 0.0, 28.451]], "sites_fractional": [["W", 0.1636, 0.6756, 0.0475], ["S", 0.8289, 0.3417, 0.9941], ["S", 0.831, 0.3446, 0.1038], ["W", 0.3282, 0.0079, 0.0495], ["S", 0.9963, 0.6766, 0.9932], ["S", 0.9985, 0.6758, 0.1027], ["W", 0.1633, 0.1764, 0.0489], ["S", 0.8328, 0.8442, 0.9941], ["S", 0.8296, 0.8419, 0.1032], ["W", 0.3291, 0.5088, 0.0474], ["S", 0.996, 0.1753, 0.9937], ["S", 0.9964, 0.1764, 0.1037], ["W", 0.497, 0.8435, 0.048], ["S", 0.1614, 0.5079, 0.9926], ["S", 0.1644, 0.5105, 0.1027], ["W", 0.4964, 0.3442, 0.0489], ["S", 0.1634, 0.0094, 0.9942], ["S", 0.1625, 0.0096, 0.1042], ["W", 0.6644, 0.6765, 0.0476], ["S", 0.3302, 0.3418, 0.9934], ["S", 0.3303, 0.345, 0.1034], ["W", 0.8303, 0.01, 0.0487], ["S", 0.4978, 0.6768, 0.9929], ["S", 0.4967, 0.6757, 0.1021], ["W", 0.6639, 0.1767, 0.0497], ["S", 0.3307, 0.8442, 0.9935], ["S", 0.3296, 0.8407, 0.1031], ["W", 0.8303, 0.5097, 0.0483], ["S", 0.4949, 0.1748, 0.996], ["S", 0.4961, 0.1773, 0.1041], ["W", 0.9978, 0.8428, 0.0489], ["S", 0.6633, 0.5085, 0.9931], ["S", 0.6642, 0.5123, 0.1025], ["W", 0.9966, 0.3426, 0.0485], ["S", 0.6641, 0.0121, 0.9944], ["S", 0.6628, 0.0085, 0.1037], ["O", 0.7473, 0.4002, 0.6095], ["Si", 0.3364, 0.9595, 0.3247], ["O", 0.5076, 0.1194, 0.8234], ["O", 0.3177, 0.0593, 0.5315], ["O", 0.2086, 0.2647, 0.7973], ["O", 0.9398, 0.1577, 0.8256], ["O", 0.6385, 0.2427, 0.9037], ["Si", 0.9476, 0.8043, 0.5517], ["Si", 0.225, 0.9126, 0.5049], ["Si", 0.1643, 0.542, 0.877], ["O", 0.4847, 0.3202, 0.7658], ["Si", 0.9459, 0.1394, 0.6934], ["Si", 0.1963, 0.1751, 0.7494], ["O", 0.1482, 0.1749, 0.3099], ["O", 0.4128, 0.6516, 0.6297], ["Si", 0.5581, 0.468, 0.3027], ["O", 0.2614, 0.6345, 0.5329], ["O", 0.8686, 0.8331, 0.5095], ["O", 0.9597, 0.2917, 0.7014], ["O", 0.3192, 0.8824, 0.783], ["Si", 0.7894, 0.4074, 0.3149], ["O", 0.5131, 0.8819, 0.6741], ["O", 0.5185, 0.7767, 0.3958], ["O", 0.0465, 0.7952, 0.7987], ["Si", 0.7577, 0.5222, 0.2288], ["Si", 0.5862, 0.9185, 0.3606], ["O", 0.2333, 0.1552, 0.227], ["Si", 0.0569, 0.0915, 0.5955], ["O", 0.52, 0.3686, 0.8549], ["O", 0.5878, 0.0237, 0.7546], ["O", 0.2272, 0.1678, 0.5924], ["O", 0.5545, 0.5721, 0.3428], ["O", 0.3191, 0.6419, 0.8928], ["O", 0.8887, 0.6045, 0.4454], ["O", 0.1318, 0.5701, 0.707], ["O", 0.4788, 0.1883, 0.6059], ["O", 0.6286, 0.3764, 0.3199], ["Si", 0.6152, 0.2803, 0.6387], ["O", 0.2182, 0.3198, 0.3915], ["Dy", 0.7408, 0.8957, 0.4742], ["O", 0.9699, 0.6202, 0.6515], ["Si", 0.436, 0.3924, 0.6843], ["Si", 0.2849, 0.1953, 0.281], ["O", 0.0046, 0.514, 0.574], ["O", 0.783, 0.0184, 0.6992], ["Dy", 0.5425, 0.7235, 0.8708], ["Si", 0.4074, 0.7955, 0.631], ["Si", 0.8263, 0.2115, 0.3763], ["O", 0.2354, 0.8212, 0.2938], ["Si", 0.0998, 0.1815, 0.3632], ["O", 0.2877, 0.2721, 0.7057], ["O", 0.8758, 0.1183, 0.4722], ["O", 0.4514, 0.5499, 0.5515], ["O", 0.6823, 0.8559, 0.3349], ["O", 0.8793, 0.4542, 0.7462], ["Si", 0.1202, 0.6924, 0.6782], ["O", 0.4452, 0.8655, 0.5793], ["O", 0.6498, 0.5673, 0.4946], ["O", 0.8842, 0.5219, 0.3551], ["Si", 0.1773, 0.8828, 0.765], ["O", 0.4805, 0.9495, 0.3306], ["O", 0.7449, 0.6723, 0.8633], ["O", 0.9565, 0.1877, 0.3656], ["Si", 0.1259, 0.4917, 0.551], ["O", 0.2769, 0.9575, 0.3767], ["O", 0.0437, 0.5747, 0.8676], ["Si", 0.5964, 0.2683, 0.8522], ["O", 0.7006, 0.8783, 0.9122], ["O", 0.846, 0.4747, 0.2635], ["O", 0.0839, 0.0401, 0.3883], ["Si", 0.0093, 0.432, 0.7332], ["O", 0.9937, 0.142, 0.5537], ["O", 0.5216, 0.8773, 0.8334], ["Si", 0.4015, 0.7907, 0.5267], ["O", 0.6556, 0.5619, 0.2589], ["O", 0.6516, 0.3856, 0.1972], ["O", 0.1527, 0.2195, 0.4788], ["O", 0.68, 0.5784, 0.7756], ["O", 0.404, 0.414, 0.6307], ["O", 0.4932, 0.5445, 0.7096], ["O", 0.4001, 0.4411, 0.4627], ["O", 0.6678, 0.4414, 0.415], ["Si", 0.278, 0.2951, 0.4411], ["O", 0.1371, 0.816, 0.7126], ["Si", 0.7289, 0.5882, 0.4456], ["O", 0.2495, 0.7625, 0.6417], ["O", 0.4559, 0.324, 0.5351], ["O", 0.6577, 0.1953, 0.6736], ["Si", 0.0136, 0.2136, 0.5024], ["O", 0.1547, 0.927, 0.4569], ["Si", 0.5303, 0.4399, 0.8038], ["O", 0.0526, 0.3769, 0.5094], ["Si", 0.3623, 0.5104, 0.6001], ["O", 0.5404, 0.807, 0.5034], ["O", 0.8547, 0.6485, 0.5745], ["O", 0.1942, 0.4319, 0.5899], ["Dy", 0.8837, 0.6004, 0.8225], ["O", 0.8474, 0.3307, 0.4155], ["O", 0.0093, 0.131, 0.644], ["O", 0.3319, 0.1848, 0.4277], ["O", 0.5662, 0.3605, 0.6791], ["Si", 0.4878, 0.4696, 0.5119], ["O", 0.2244, 0.0486, 0.7606], ["O", 0.6144, 0.7954, 0.7468], ["Si", 0.3682, 0.1857, 0.5676], ["O", 0.0308, 0.1098, 0.7348], ["Si", 0.8951, 0.5451, 0.6021], ["O", 0.0808, 0.4111, 0.7807], ["O", 0.8742, 0.6589, 0.2005], ["O", 0.715, 0.7136, 0.4152], ["O", 0.7316, 0.3633, 0.8205], ["O", 0.3376, 0.8645, 0.4928], ["O", 0.1357, 0.3851, 0.8662], ["Si", 0.4793, 0.9682, 0.8019], ["O", 0.0934, 0.8078, 0.537], ["Si", 0.8308, 0.4691, 0.4087], ["O", 0.4703, 0.5564, 0.8032], ["Si", 0.0894, 0.3004, 0.8162], ["O", 0.7912, 0.2637, 0.3265], ["O", 0.3529, 0.101, 0.2997], ["Dy", 0.6567, 0.2792, 0.7423], ["O", 0.9881, 0.9225, 0.5929], ["Si", 0.2126, 0.0259, 0.4121], ["Si", 0.6169, 0.7175, 0.3707], ["Si", 0.573, 0.6352, 0.7548], ["O", 0.6918, 0.0584, 0.3904], ["Si", 0.6234, 0.9308, 0.7165], ["O", 0.4013, 0.3606, 0.286], ["H", 0.694, 0.3397, 0.1806], ["H", 0.3051, 0.1758, 0.2039], ["H", 0.8436, 0.7158, 0.1842], ["H", 0.1459, 0.8074, 0.2838], ["H", 0.9217, 0.0814, 0.8046], ["H", 0.5673, 0.199, 0.9278], ["H", 0.7933, 0.7409, 0.8878], ["H", 0.7505, 0.9759, 0.9035]]}, "structure_after_r2scan": {"lattice_angstrom": [[10.97, 0.0, 0.0], [-5.485, 9.5, 0.0], [0.0, 0.0, 28.451]], "sites_fractional": [["W", 0.1655, 0.6811, 0.0473], ["S", 0.8313, 0.3473, 0.9934], ["S", 0.8324, 0.3495, 0.1037], ["W", 0.33, 0.0127, 0.0489], ["S", 0.9981, 0.6817, 0.9925], ["S", 0.0002, 0.6808, 0.1027], ["W", 0.1651, 0.1813, 0.0483], ["S", 0.8345, 0.8494, 0.993], ["S", 0.8311, 0.8469, 0.1032], ["W", 0.3315, 0.5143, 0.0472], ["S", 0.9983, 0.1811, 0.9929], ["S", 0.9984, 0.1811, 0.1034], ["W", 0.4988, 0.8486, 0.0474], ["S", 0.1628, 0.5126, 0.9923], ["S", 0.166, 0.515, 0.1027], ["W", 0.4981, 0.3494, 0.0483], ["S", 0.1651, 0.0143, 0.9933], ["S", 0.1643, 0.0145, 0.1038], ["W", 0.6659, 0.6821, 0.0471], ["S", 0.3314, 0.347, 0.9926], ["S", 0.3315, 0.3493, 0.1033], ["W", 0.8318, 0.0146, 0.0481], ["S", 0.4988, 0.6816, 0.992], ["S", 0.4987, 0.6813, 0.1022], ["W", 0.6654, 0.1815, 0.0491], ["S", 0.3319, 0.8491, 0.9925], ["S", 0.3316, 0.8459, 0.1031], ["W", 0.832, 0.5151, 0.0479], ["S", 0.496, 0.1798, 0.9952], ["S", 0.4971, 0.1815, 0.1038], ["W", 0.9989, 0.8478, 0.0484], ["S", 0.665, 0.5139, 0.9923], ["S", 0.6657, 0.5174, 0.1024], ["W", 0.998, 0.3475, 0.0483], ["S", 0.6661, 0.0174, 0.9933], ["S", 0.6646, 0.0134, 0.1035], ["O", 0.7475, 0.3999, 0.6101], ["Si", 0.3378, 0.9616, 0.3248], ["O", 0.5103, 0.1202, 0.8213], ["O", 0.3215, 0.0528, 0.533], ["O", 0.2055, 0.262, 0.7977], ["O", 0.9345, 0.1588, 0.8239], ["O", 0.6386, 0.2355, 0.9025], ["Si", 0.9496, 0.7996, 0.5497], ["Si", 0.2287, 0.9095, 0.5048], ["Si", 0.1618, 0.5419, 0.8755], ["O", 0.4849, 0.3201, 0.7659], ["Si", 0.9473, 0.1366, 0.6925], ["Si", 0.195, 0.1726, 0.75], ["O", 0.1485, 0.173, 0.3117], ["O", 0.4088, 0.6469, 0.63], ["Si", 0.5563, 0.4687, 0.3047], ["O", 0.2616, 0.6313, 0.5333], ["O", 0.8714, 0.8277, 0.5068], ["O", 0.9662, 0.2913, 0.6988], ["O", 0.3195, 0.8806, 0.7823], ["Si", 0.7857, 0.4057, 0.3162], ["O", 0.5142, 0.8793, 0.6734], ["O", 0.5161, 0.7767, 0.397], ["O", 0.0465, 0.7914, 0.7982], ["Si", 0.7537, 0.5214, 0.2305], ["Si", 0.5859, 0.9193, 0.3622], ["O", 0.232, 0.1563, 0.2284], ["Si", 0.0561, 0.0869, 0.5942], ["O", 0.5207, 0.3664, 0.8551], ["O", 0.5875, 0.0212, 0.7538], ["O", 0.2263, 0.1668, 0.5903], ["O", 0.5517, 0.572, 0.3449], ["O", 0.317, 0.64, 0.8916], ["O", 0.8903, 0.6066, 0.4462], ["O", 0.1303, 0.57, 0.7061], ["O", 0.479, 0.1895, 0.6061], ["O", 0.6258, 0.3763, 0.3221], ["Si", 0.6154, 0.2793, 0.6391], ["O", 0.2142, 0.32, 0.393], ["Dy", 0.7436, 0.8958, 0.4746], ["O", 0.9714, 0.6236, 0.6502], ["Si", 0.436, 0.39, 0.6853], ["Si", 0.2852, 0.1964, 0.2822], ["O", 0.0036, 0.5098, 0.574], ["O", 0.7837, 0.018, 0.6989], ["Dy", 0.5401, 0.7228, 0.8706], ["Si", 0.4071, 0.7926, 0.6308], ["Si", 0.8251, 0.2116, 0.3779], ["O", 0.2418, 0.824, 0.2931], ["Si", 0.0975, 0.1811, 0.3644], ["O", 0.2871, 0.27, 0.7064], ["O", 0.8819, 0.1178, 0.4702], ["O", 0.4489, 0.5445, 0.5523], ["O", 0.6821, 0.8568, 0.3367], ["O", 0.8746, 0.445, 0.7438], ["Si", 0.1206, 0.6933, 0.6775], ["O", 0.4468, 0.8621, 0.5789], ["O", 0.6499, 0.5668, 0.496], ["O", 0.8818, 0.5214, 0.356], ["Si", 0.1772, 0.881, 0.7647], ["O", 0.4822, 0.9529, 0.3321], ["O", 0.7445, 0.6727, 0.8639], ["O", 0.9543, 0.1875, 0.3654], ["Si", 0.1256, 0.4884, 0.5512], ["O", 0.2725, 0.9568, 0.3759], ["O", 0.0404, 0.5745, 0.8678], ["Si", 0.5982, 0.267, 0.8516], ["O", 0.6983, 0.8776, 0.9118], ["O", 0.8406, 0.4705, 0.2645], ["O", 0.0812, 0.0405, 0.3905], ["Si", 0.0083, 0.429, 0.7314], ["O", 0.9894, 0.1367, 0.5531], ["O", 0.5219, 0.8767, 0.8329], ["Si", 0.4028, 0.7865, 0.5266], ["O", 0.6558, 0.5644, 0.2616], ["O", 0.6436, 0.3864, 0.1992], ["O", 0.1583, 0.2189, 0.4807], ["O", 0.6797, 0.5777, 0.7763], ["O", 0.4024, 0.4097, 0.6315], ["O", 0.4934, 0.5431, 0.7099], ["O", 0.4018, 0.4432, 0.4625], ["O", 0.668, 0.4438, 0.4166], ["Si", 0.2793, 0.2961, 0.4415], ["O", 0.1376, 0.8171, 0.7119], ["Si", 0.731, 0.591, 0.4473], ["O", 0.2507, 0.7639, 0.6412], ["O", 0.4544, 0.3192, 0.5332], ["O", 0.6568, 0.1924, 0.6735], ["Si", 0.0163, 0.2119, 0.5021], ["O", 0.1604, 0.9302, 0.4575], ["Si", 0.5301, 0.4386, 0.8042], ["O", 0.0541, 0.3746, 0.5091], ["Si", 0.3597, 0.5052, 0.601], ["O", 0.542, 0.8015, 0.5037], ["O", 0.8546, 0.6446, 0.5726], ["O", 0.1918, 0.427, 0.5902], ["Dy", 0.8811, 0.6016, 0.8241], ["O", 0.8472, 0.3319, 0.4168], ["O", 0.0076, 0.122, 0.6432], ["O", 0.3337, 0.1873, 0.4264], ["O", 0.5662, 0.3582, 0.6798], ["Si", 0.4871, 0.4676, 0.5121], ["O", 0.2239, 0.0469, 0.7614], ["O", 0.6158, 0.7944, 0.7466], ["Si", 0.3689, 0.1835, 0.5671], ["O", 0.0303, 0.1066, 0.7343], ["Si", 0.8952, 0.5435, 0.6017], ["O", 0.0813, 0.4105, 0.7789], ["O", 0.8722, 0.6572, 0.2025], ["O", 0.7148, 0.7151, 0.4165], ["O", 0.7336, 0.3649, 0.8205], ["O", 0.3398, 0.8598, 0.4921], ["O", 0.1311, 0.3846, 0.8649], ["Si", 0.4796, 0.9668, 0.801], ["O", 0.0951, 0.8017, 0.5356], ["Si", 0.8303, 0.4701, 0.4098], ["O", 0.4691, 0.5545, 0.8032], ["Si", 0.0862, 0.2995, 0.8151], ["O", 0.7867, 0.2619, 0.3283], ["O", 0.3561, 0.1039, 0.2999], ["Dy", 0.6545, 0.2748, 0.7429], ["O", 0.99, 0.9185, 0.5904], ["Si", 0.2131, 0.0273, 0.4122], ["Si", 0.6152, 0.7179, 0.3724], ["Si", 0.5727, 0.6338, 0.7551], ["O", 0.6914, 0.0581, 0.3925], ["Si", 0.6242, 0.9291, 0.716], ["O", 0.3997, 0.3623, 0.2876], ["H", 0.6816, 0.337, 0.1822], ["H", 0.3011, 0.1686, 0.2053], ["H", 0.8451, 0.7165, 0.186], ["H", 0.1507, 0.8048, 0.2826], ["H", 0.9155, 0.0811, 0.8035], ["H", 0.5663, 0.1906, 0.9262], ["H", 0.7929, 0.7445, 0.8875], ["H", 0.7478, 0.9763, 0.9044]]}, "definitions": "The barrier for holes is the channel's valence edge less the insulator's, and that for electrons is the insulator's conduction edge less the channel's. By our own rule, the glass's valence edge passes over one filled level for every 20 anions, which in oxides usually puts it 0.2 to 0.7 eV under the highest, and with nitrogen can put it further. Its conduction edge passes over up to as many empty levels that are spread over fewer than ten atoms.", "run_times": ["r²SCAN and HSE06 on the channel in our DFT code, 2 runs (3 to 12 atoms): 22 to 28 s each on 16 vCPUs (AMD EPYC, Intel Xeon).", "melt, quench and vibrations of the glass with PET-MAD, 6 runs (115 atoms): 2,038 to 2,723 s each on 4 vCPUs (AMD EPYC).", "r²SCAN relaxation of the glass in our DFT code, 6 runs (115 atoms): 139 to 423 s each on 16 vCPUs (AMD EPYC, Intel Xeon).", "levels of the glass in our DFT code, once with HSE06 and twice with dielectric-dependent PBE0, 6 runs (115 atoms): 228 to 382 s each on 16 vCPUs (AMD EPYC, Intel Xeon).", "melt and quench of the film with PET-MAD, 16 runs (136 atoms): 993 to 2,637 s each on 4 vCPUs (AMD EPYC, Intel Xeon).", "relaxation of the sheet on the film with PET-MAD and D3, 16 runs (172 atoms): 380 to 764 s each on 4 vCPUs (AMD EPYC, Intel Xeon).", "r²SCAN+rVV10 relaxation of the stack in our DFT code, 16 runs (172 atoms): 60 to 128 s each on 16 vCPUs (AMD EPYC, Intel Xeon)."]}